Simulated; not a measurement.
{"formula": "LaTiO2N", "space_group": "P2_1", "property": "relaxed structure and formation energy", "method": {"name": "r²SCAN", "program": "dft", "known_error": "On oxides and halides in our tests, it missed measured formation enthalpies by 0.07 eV per atom and volumes by 1% on average. Its competing phases and elements may have used any of our builds. Put on one zero, their energies agreed within 0.13 meV per atom in nine of ten, but about one magnetic run in fifty ended in another state."}, "notes": ["A learned potential took the relaxation's first steps, and DFT finished it. No distortion of lower symmetry was looked for, except any that an order of spins or orbitals brings, so the crystal may be unstable against one.", "The hull is built from a list of measured and predicted phases of these elements, in the same method. Most of those were relaxed by a learned potential and then loosely by DFT, which in a few left the potential's cell as it was.", "In our tests the cohesive energies of 22 transition metals missed by 0.4 eV per atom on average, and a compound carries its elements' errors in proportion.", "A label such as La1 counts that element's sites, in the structure's order.", "The relaxed crystal is itself among the listed phases, one from the Materials Project.", "The gap in r²SCAN is typically 20 to 30% too narrow, by our tests."], "structure": {"cell": {"a": 5.543, "b": 5.558, "c": 7.993, "beta": 90.44}, "sites": [["La", "2a", 0.2485, 0, 0.2416], ["La", "2a", 0.2477, 0.9918, 0.7572], ["Ti", "2a", 0.249, 0.4949, 0.5146], ["Ti", "2a", 0.2651, 0.497, 0.9973], ["O", "2a", 0.0482, 0.1778, 0.9869], ["O", "2a", 0.0518, 0.787, 0.4854], ["O", "2a", 0.2372, 0.4489, 0.2517], ["O", "2a", 0.4521, 0.1874, 0.5142], ["N", "2a", 0.2442, 0.5129, 0.7459], ["N", "2a", 0.4569, 0.7752, 0.0133]], "relaxed_in": "r²SCAN", "before_relaxation": {"source": "a calculated one from the Alexandria database", "space_group": "P2_1", "cell": {"a": 5.574, "b": 5.602, "c": 8.031, "beta": 90.5}, "sites": [["La", "2a", 0.2484, 0, 0.2412], ["La", "2a", 0.2481, 0.9889, 0.7574], ["Ti", "2a", 0.2495, 0.4945, 0.5142], ["Ti", "2a", 0.2653, 0.4952, 0.9969], ["O", "2a", 0.0504, 0.1703, 0.9842], ["O", "2a", 0.0545, 0.7853, 0.4819], ["O", "2a", 0.237, 0.4368, 0.2518], ["O", "2a", 0.45, 0.1806, 0.5174], ["N", "2a", 0.2449, 0.5154, 0.7462], ["N", "2a", 0.4561, 0.7726, 0.016]]}}, "values": {"formation_energy_eV_per_atom": -2.991, "energy_above_hull_meV_per_atom": 0, "cohesive_energy_eV_per_atom": 6.81, "band_gap_eV": 1.58, "gap_is_direct": true, "least_direct_gap_eV": 1.58, "density_g_per_cm3": 6.28, "volume_Å3_per_atom": 12.31, "magnetic_order": "none", "dimensions_of_bonding": 3, "is_polar": true, "nearest_neighbours_Å": {"Ti–N": 1.85, "Ti–O": 1.97, "La–O": 2.39}, "neighbours": {"La1": "7 O (4 at 2.50 to 2.66 and 3 at 3.03 to 3.09 Å) and 4 N at 2.50 to 3.03 Å [1 more O at 3.18 Å]", "La2": "6 O at 2.39 to 3.03 Å and 4 N at 2.64 to 2.91 Å [2 more O at 3.16 to 3.22 Å]", "Ti1": "1 N at 1.85 Å and 5 O at 1.97 to 2.12 Å [TiNO₅ octahedron, angles 85 to 96°]", "Ti2": "3 N (1 at 1.88, 1 at 1.98 and 1 at 2.01 Å) and 3 O (1 at 2.01, 1 at 2.06 and 1 at 2.14 Å) [TiN₃O₃ octahedron, angles 83 to 95°]", "O1, O2 and O4": "2 Ti at 1.97 to 2.14 Å (154 to 158° apart) and 3 La (2 at 2.39 to 2.68 and 1 at 3.03 to 3.09 Å)", "O3": "2 Ti at 2.06 and 2.12 Å (164° apart) and 4 La at 2.50 to 3.06 Å", "N1 and N2": "2 Ti at 1.85 to 2.01 Å (162 to 173° apart) and 4 La at 2.50 to 3.03 Å"}, "shortest_distances_of_other_pairs_Å": {"La–Ti": 3.32, "Ti–Ti": 3.81, "La–La": 3.87}, "lowest_mixture_of_other_formulas": [{"formula": "La2TiO5", "space_group": "Pnma", "share_of_atoms": 0.4, "formation_energy_eV_per_atom": -3.678, "structure_is_from": "the Materials Project"}, {"formula": "Ti8N9", "space_group": "P-1", "share_of_atoms": 0.319, "formation_energy_eV_per_atom": -1.872, "structure_is_from": "our own calculations"}, {"formula": "La2O3", "space_group": "P-3m1", "share_of_atoms": 0.25, "formation_energy_eV_per_atom": -3.683, "structure_is_from": "the Materials Project"}, {"formula": "N2", "space_group": "Pa-3", "share_of_atoms": 0.031, "formation_energy_eV_per_atom": -0.016, "structure_is_from": "the Materials Project"}], "energy_above_that_mixture_meV_per_atom": -1}, "notes_on_the_results": {"notes": ["Through its 7 O and 4 N, La1 shares faces with 4 La and 6 Ti, edges with 2 La and 2 Ti, and corners with 10 La. Through its 6 O and 4 N, La2 shares faces with 4 La and 4 Ti, edges with 2 La and 4 Ti, and corners with 8 La. Through its 5 O and 1 N, Ti1 shares faces with 4 La, edges with 4 La, and corners with 6 Ti (Ti–N/O–Ti 155 to 173°). Through its 3 O and 3 N, Ti2 shares faces with 6 La, edges with 2 La, and corners with 6 Ti (Ti–N/O–Ti 154 to 173°).", "The formation energy is relative to double hcp La, ω-Ti (lower in r²SCAN than its usual form), O₂ molecules and N₂ molecules.", "Another structure of this formula, one from the Materials Project in space group I2_12_12_1, lies 2 meV per atom below the crystal, which counts as a tie, and has nearly the same volume.", "No moments survive from a start with parallel spins.", "The band gap is direct, at Γ."]}, "run_times": {"relaxation_and_ground_state": ["The learned potential PET-MAD, first guess at the structure, which DFT may not use (20 atoms): 14 s on 4 vCPUs (AMD EPYC).", "r²SCAN single point (20 atoms, 36 k-points, spin-polarised): 34 s on 4 vCPUs (AMD EPYC).", "r²SCAN single point (20 atoms, 150 k-points): 13 s on 16 vCPUs (AMD EPYC).", "r²SCAN relaxation (20 atoms, 36 k-points, 7 steps): 13 s on 16 vCPUs (AMD EPYC).", "r²SCAN single point with band energies (20 atoms, 36 k-points, bands at 91 k-points): 22 s on 16 vCPUs (AMD EPYC).", "r²SCAN single point with band energies (20 atoms, 36 k-points, bands at 5 k-points): 17 s on 4 vCPUs (AMD EPYC).", "Together these used 17 vCPU-minutes."]}}